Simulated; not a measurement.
{"formula": "ErScS3", "space_group": "Pnma", "property": "second-order optical susceptibility", "method": {"name": "the symmetry of the structure as r²SCAN relaxed it, within 0.03 Å", "program": "our DFT code", "known_error": "It is exact for that structure, but the relaxation can lose a weak distortion, and can't find one that the starting structure's symmetry forbids."}, "notes": ["The remaining notes are on the crystal's structure and ground state.", "Er is calculated as trivalent, with its 4f electrons held in the core, so their moment and levels are left out. Its PAW file is pslibrary's, regenerated with an added f projector that was set by agreement with VASP.", "The gap in r²SCAN is usually too narrow, but the 4f levels that are left out, above all Pr's and Tb's, can really lie inside a wide gap, and make the real one narrower still."], "values": {"powder_d_pm_per_V": 0.0, "largest_d_with_pump_and_harmonic_polarised_alike_pm_per_V": 0.0}, "structure": {"cell": {"a": 6.953, "b": 9.512, "c": 6.338}, "sites": [["Er", "4c", 0.101, 0.25, 0.458], ["Sc", "4a", 0, 0, 0], ["S", "4c", 0.4492, 0.25, 0.6483], ["S", "8d", 0.184, 0.5733, 0.676]], "relaxed_in": "r²SCAN", "starting_structure": "a calculated one from the Materials Project"}, "ground_state": {"method": "r²SCAN", "program": "our DFT code", "energy_above_hull_meV_per_atom": 16, "magnetic_order_without_4f_moments": "none"}, "notes_on_the_results": {"notes": ["It is zero, since the crystal has an inversion centre.", "The remaining notes are on the crystal's structure and ground state.", "The crystal's relaxation began in space group Pna2_1 with 20 atoms in the primitive cell, and ended within 0.03 Å of the higher symmetry of space group Pnma."]}}